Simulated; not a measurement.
{"formula": "Ag5(SeO4)F2", "space_group": "Amm2", "property": "orbital make-up of the electronic states", "method": {"name": "r²SCAN, with Löwdin's projections of the states", "program": "our DFT code", "known_error": "In our tests on 61 crystals, our DFT code and VASP agreed within 0.05 eV on a centre and 1 point on a share nine times in ten, but another choice of orbitals often changes a share by 10 to 60% of itself, and typically moves a centre by 0.1 eV, or by 0.3 for an early metal's d and 0.7 for a metal's p."}, "notes": ["Our DFT code projects the states on free atoms' orbitals, made orthogonal by Löwdin's method, and our own script averages over energy, so counts and shares are approximate.", "A shell's centre is the mean energy of the middle 80% of its filled states, over all its element's atoms, and its marks are the means around their 10% and 90% points. Its count includes its share of the bonds, so a formally empty shell has one too.", "What a shell has below the lowest energy that is counted, as in the 2s bands of N, O and F, is left out, so its count can be short.", "Energies are from the Fermi level, and states are counted down to −12 eV. A shell may have gaps between its marks, so its centre is a mean and needn't be a level. Weight in a distant band can pull a mark far out, and the centre too.", "Densities of states are of both spins, and are converged to about 5%, except beside narrow peaks and in dips. Those at the Fermi level are averaged over about 0.1 eV, so beside a steep edge they take in its tail.", "These states are calculated without spin–orbit coupling, which would split Se 4p."], "caution": "Some of these results are doubtful; see the notes after them.", "values": {"filled_shells": {"Ag 4d": {"electrons_per_atom": 9.9, "centre_eV": -3.43, "lower_mark_eV": -5.3, "upper_mark_eV": -2.5}, "Se 4p": {"electrons_per_atom": 1.5, "centre_eV": -8.77, "lower_mark_eV": -9.0, "upper_mark_eV": -5.8}, "O 2p": {"electrons_per_atom": 4.7, "centre_eV": -5.75, "lower_mark_eV": -8.9, "upper_mark_eV": -2.8}, "F 2p": {"electrons_per_atom": 5.7, "centre_eV": -5.43, "lower_mark_eV": -6.4, "upper_mark_eV": -2.6}}, "states_at_the_fermi_level_per_eV_per_atom": 0.074, "mean_states_per_eV_per_atom_in_ranges_from_the_fermi_level": {"−1.5 to 0 eV": 0.052, "−0.3 to 0 eV": 0.071, "0 to 0.3 eV": 0.085, "0 to 1.5 eV": 0.11}, "shares_at_the_fermi_level_percent": {"O 2p": 19, "F 2p": 5, "Ag 4d": 3, "Se 4p": 1, "the rest": 73}, "states_at_the_fermi_level_per_eV_per_atom_of_its_element": {"Ag 4d": 0.005, "Se 4p": 0.006, "O 2p": 0.043, "F 2p": 0.021}}, "structure": {"cell": {"a": 6.571, "b": 10.768, "c": 5.31}, "sites": [["Ag", "2a", 0, 0, 0], ["Ag", "8f", 0.2769, 0.1901, 0.5032], ["Se", "2b", 0.5, 0, 0.0725], ["O", "4c", 0.2942, 0, 0.2637], ["O", "4e", 0.5, 0.1293, 0.8942], ["F", "4d", 0, 0.1874, 0.786]], "relaxed_in": "r²SCAN", "starting_structure": "a calculated one from the Alexandria database"}, "ground_state": {"method": "r²SCAN", "program": "our DFT code", "energy_above_hull_meV_per_atom": 125, "magnetic_order": "none"}, "notes_on_the_results": {"notes": ["Within 1.5 eV of the Fermi level the density of states, per eV and atom and averaged over about 0.1 eV, is highest (0.18) at the upper end of that range. Within 1.5 eV of the Fermi level it is lowest (0.021) at the lower end of that range.", "The rest of the states lies in shells that aren't named, such as most elements' outer s, or in no orbital, as between the atoms. At the Fermi level it is so large that the named shells are a poor description. Most metals' empty p shells aren't projected on, so their neighbours' counts and shares take in part of that weight.", "The remaining notes are on the crystal's structure and ground state.", "Started from a learned potential's guess instead, DFT relaxes the crystal into another form, with space group Amm2 and 14.63 Å³ per atom, which is 20 meV per atom lower, and which the energy above the hull doesn't count."]}, "run_times": {"this_property": ["Our DFT code, r²SCAN single point with density of states (12 atoms, 384 k-points, 1,960-point k-mesh for the density of states): 89 s on 16 vCPUs (Intel Xeon)."]}}